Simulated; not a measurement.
{"formula": "BiCuOSe", "space_group": "P4/nmm", "property": "spin–orbit splittings at the band edges", "method": {"name": "r²SCAN with spin–orbit coupling", "program": "dft", "known_error": "In our tests on 11 semiconductors with no atom heavier than tellurium, r²SCAN's split-off energies were typically 5% under the measured ones (in Carrier and Wei, arXiv:cond-mat/0403409), while its gaps are usually too narrow, and its spin splittings have had only one test against measurement (Sakano et al., arXiv:1205.3005)."}, "notes": ["The bands, and so the gap, were made self-consistent with spin–orbit coupling, with no atom moved.", "The crystal has an inversion, which with time reversal keeps every level twofold, so no band's spins are split.", "The remaining notes are on the crystal's structure and ground state.", "The ground state's two gaps alone don't show whether spin–orbit coupling has inverted the bands.", "r²SCAN puts Cu's and Ag's filled d levels too high, so such a compound's gap is typically 0.6 to 1.1 eV too narrow, and can close.", "With spin–orbit coupling a gap in r²SCAN is usually too narrow, unless the bands are inverted, so it needn't be nearer the real one than the gap without."], "caution": "Some of these results are doubtful; see the notes after them.", "structure": {"origin_choice": 2, "cell": {"a": 3.917, "c": 9.035}, "sites": [["Bi", "2c", 0.25, 0.25, 0.3612], ["Cu", "2a", 0.75, 0.25, 0], ["O", "2b", 0.75, 0.25, 0.5], ["Se", "2c", 0.25, 0.25, 0.8276]], "relaxed_in": "r²SCAN", "starting_structure": "a calculated one from the Materials Project"}, "values": {"r²SCAN_gap_without_the_coupling_eV": 0.56, "r²SCAN_gap_with_the_coupling_eV": 0.21, "valence_top_at": "Z", "conduction_bottom_at": "Z", "valence_spin_splitting_meV": 0, "valence_spin_splitting_coefficient_α_eV_Å": 0, "conduction_spin_splitting_meV": 0, "conduction_spin_splitting_coefficient_α_eV_Å": 0}, "measured": ["The measured band gap is 0.82 eV, at an unstated temperature, by infrared diffuse reflectance, on a powder, taken here to be of the form with space group P4/nmm (Richard et al., Journal of Solid State Chemistry, 2012).", "A measured gap includes the effects of vibrations and of spin–orbit coupling, which usually narrow it, and an optical one is lower again by the exciton's binding. Where the gap is indirect, a value that isn't said to be direct or indirect may be the lowest direct gap.", "Measured: band gap 0.8 eV (tetragonal ZrCuSiAs type, powder, 300 K, UV-Vis diffuse reflectance)."], "ground_state": {"method": "r²SCAN", "program": "dft", "energy_above_hull_meV_per_atom": 0, "magnetic_order": "none"}, "notes_on_the_results": {"notes": ["In so narrow a gap the coupling may have inverted the bands, which this calculation doesn't check.", "Without the coupling, neither edge is a threefold level that lies clear of the other bands, so no split-off energy is given."]}, "run_times": {"this_property": ["r²SCAN+SOC single point with band energies (8 atoms, 100 k-points, with a search for the band edges): 72 s on 16 vCPUs (AMD EPYC)."]}}